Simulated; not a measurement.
{"formula": "NiTiAsO6", "space_group": "P-31c", "property": "altermagnetism and spin splitting", "method": {"name": "r²SCAN+U (U = 2.4 eV on Ni and 1.4 eV on Ti)", "program": "dft", "known_error": "Its classing of a given order agreed with a second analysis for all 137 antiferromagnets in our tests, so it is as sure as the calculated order and structure."}, "notes": ["These values belong to the calculated collinear order, which may well not be the real one, and another order would have others.", "The remaining notes are on the crystal's structure and ground state.", "In our tests on oxides, the gap in r²SCAN with a U missed measured ones by 0.5 eV on average, and was about as often too wide as too narrow.", "r²SCAN+U can choose the wrong magnetic order, or give one to a crystal that really has none."], "caution": "The crystal's structure or ground state is in some doubt; see the notes after the results.", "values": {"is_altermagnet": false, "largest_spin_moment_within_a_sphere_μB": 1.77}, "structure": {"cell": {"a": 4.959, "c": 8.515}, "sites": [["Ni", "2b", 0, 0, 0], ["Ti", "2c", "1/3", "2/3", 0.25], ["As", "2d", "2/3", "1/3", 0.25], ["O", "12i", 0.0194, 0.3619, 0.6326]], "relaxed_in": "r²SCAN+U (U = 2.4 eV on Ni and 1.4 eV on Ti)", "starting_structure": "a calculated one from the Alexandria database"}, "ground_state": {"method": "r²SCAN+U", "program": "dft", "energy_above_hull_meV_per_atom": 169, "magnetic_order": "antiferromagnetic", "kind_of_order_is_decided_in_this_method": false}, "notes_on_the_results": {"notes": ["In the calculated order, spins are parallel out to 4.26 Å, and opposed in 2/3 of the Ni–Ni pairs at 4.96 Å and in 2/3 at 6.54 Å. The real crystal's pattern can be another.", "It isn't an altermagnet, since a translation takes one spin's atoms to the other's, which makes the two spins' bands the same at every k-point. None of the orders that were searched is one.", "The remaining notes are on the crystal's structure and ground state.", "The magnetic order is undecided, since the runs disagree on how the lowest states rank.", "In its magnetic order, a distortion strains the crystal by up to 2.2% and shifts atoms by up to 0.07 Å, which is averaged out in the structure that is given."]}}